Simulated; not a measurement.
{"formula": "Ba20Ga5Ir7O44", "space_group": "Pm", "property": "vacancy", "of": {"defect": "Ba vacancy", "site": ["Ba", "1a", 0.0658, 0, 0.7327], "charge": 0}, "method": {"name": "r²SCAN supercell, relaxed in a fixed cell", "program": "dft", "known_error": "In 25 pure metals the vacancy's energy was 0.3 eV from the measured one on average and up to 1.1 eV off, and five vacancies other than O's in compounds with a gap were 0.2 to 1.1 eV too low; no alloy or metallic compound was checked, and of magnetic compounds only two oxides, whose O vacancies were 0.3 and 0.9 eV too high."}, "notes": ["It is in an antiferromagnetic supercell of 152 atoms that repeats every 11.2 Å.", "In the compound the chemical potential of Ba is at most its element's, and wherever it is lower, the vacancy costs less by as much.", "Only the neutral defect was calculated, though in a crystal with a gap a charged one may cost less.", "An element's sites are numbered in the order in which the structure lists them.", "The values leave out spin–orbit coupling.", "The remaining notes are on the crystal's structure and ground state.", "The ground state's band edges weren't searched for again with spin–orbit coupling, so its gap with that may be too wide. The ground state's two gaps alone don't show whether spin–orbit coupling has inverted the bands.", "The magnetic orders were compared without spin–orbit coupling, which is strong on Ir, and can change which is lowest.", "r²SCAN can choose the wrong magnetic order, or give one to a crystal that really has none."], "caution": "The crystal's structure or ground state is in some doubt; see the notes after the results.", "structure": {"cell": {"a": 11.176, "b": 5.791, "c": 18.864, "beta": 90.23}, "sites": [["Ba", "1a", 0, 0, 0], ["Ba", "1a", 0.0658, 0, 0.7327], ["Ba", "1a", 0.1462, 0, 0.1969], ["Ba", "1a", 0.2253, 0, 0.5317], ["Ba", "1a", 0.3546, 0, 0.0321], ["Ba", "1a", 0.4335, 0, 0.6958], ["Ba", "1a", 0.5103, 0, 0.2467], ["Ba", "1a", 0.585, 0, 0.5011], ["Ba", "1a", 0.671, 0, 0.9223], ["Ba", "1a", 0.9073, 0, 0.4177], ["Ba", "1b", 0.0091, 0.5, 0.599], ["Ba", "1b", 0.0824, 0.5, 0.3414], ["Ba", "1b", 0.174, 0.5, 0.9221], ["Ba", "1b", 0.4088, 0.5, 0.4214], ["Ba", "1b", 0.4944, 0.5, 0.8427], ["Ba", "1b", 0.5707, 0.5, 0.096], ["Ba", "1b", 0.6497, 0.5, 0.6424], ["Ba", "1b", 0.7262, 0.5, 0.3088], ["Ba", "1b", 0.8575, 0.5, 0.8065], ["Ba", "1b", 0.9355, 0.5, 0.1442], ["Ga", "1a", 0.2761, 0, 0.3595], ["Ga", "1a", 0.3031, 0, 0.8587], ["Ga", "1a", 0.8439, 0, 0.5989], ["Ga", "1b", 0.7751, 0.5, 0.4818], ["Ga", "1b", 0.8066, 0.5, 0.9804], ["Ir", "1a", 0.7475, 0, 0.7362], ["Ir", "1a", 0.7485, 0, 0.1083], ["Ir", "1a", 0.827, 0, 0.2328], ["Ir", "1b", 0.2486, 0.5, 0.7306], ["Ir", "1b", 0.2546, 0.5, 0.1074], ["Ir", "1b", 0.3304, 0.5, 0.6071], ["Ir", "1b", 0.3334, 0.5, 0.2317], ["O", "1a", 0.006, 0, 0.5792], ["O", "1a", 0.129, 0, 0.3994], ["O", "1a", 0.1826, 0, 0.9216], ["O", "1a", 0.4052, 0, 0.4168], ["O", "1a", 0.4518, 0, 0.8982], ["O", "1a", 0.5882, 0, 0.0676], ["O", "1a", 0.6584, 0, 0.6466], ["O", "1a", 0.7277, 0, 0.3195], ["O", "1a", 0.8523, 0, 0.818], ["O", "1a", 0.9254, 0, 0.1407], ["O", "1b", 0.0823, 0.5, 0.7619], ["O", "1b", 0.1562, 0.5, 0.1995], ["O", "1b", 0.2302, 0.5, 0.5206], ["O", "1b", 0.3541, 0.5, 0.0204], ["O", "1b", 0.4273, 0.5, 0.701], ["O", "1b", 0.4944, 0.5, 0.2708], ["O", "1b", 0.6288, 0.5, 0.4392], ["O", "1b", 0.6784, 0.5, 0.9221], ["O", "1b", 0.9007, 0.5, 0.4213], ["O", "1b", 0.9525, 0.5, 0.9391], ["O", "2c", 0.1507, 0.2667, 0.07], ["O", "2c", 0.2158, 0.2684, 0.6532], ["O", "2c", 0.2836, 0.2601, 0.303], ["O", "2c", 0.2921, 0.2629, 0.8041], ["O", "2c", 0.3708, 0.2688, 0.1544], ["O", "2c", 0.4336, 0.2666, 0.5701], ["O", "2c", 0.6489, 0.2361, 0.773], ["O", "2c", 0.7109, 0.2307, 0.1856], ["O", "2c", 0.7856, 0.2437, 0.5393], ["O", "2c", 0.7984, 0.2397, 0.0366], ["O", "2c", 0.8529, 0.2251, 0.6865], ["O", "2c", 0.9306, 0.2334, 0.2705]], "relaxed_in": "r²SCAN", "starting_structure": "a guess, made by putting other elements into another crystal's structure, and relaxing or resizing it with learned potentials"}, "values": {"formation_energy_with_its_atom_put_in_its_element_eV": 6.14, "the_same_with_no_atom_moved_eV": 7.82, "element_as": "bcc Ba (space group Im-3m)", "change_of_net_moment_muB": 0.0}, "ground_state": {"method": "r²SCAN", "program": "dft", "energy_above_hull_meV_per_atom": 0, "magnetic_order": "antiferromagnetic"}, "notes_on_the_results": {"notes": ["Of the sites that DFT relaxed, the cheapest is Ba2.", "Relaxing moves the nearest atoms: 10 O by 0.07 to 0.27 Å outwards.", "The crystal's gap in r²SCAN is 0.23 eV, and the vacancy leaves no level deep in it, and no free electrons or holes.", "A learned potential (PET-OMat) gave DFT its first guesses, and found no other low minimum by pushing the atoms around this vacancy. 12 further starting structures for DFT, on three of the sites, had a new bond between two of the vacancy's anions. Those gave no clearly lower form. Also relaxed: Ba6 from its first guess, 0.07 eV higher (its largest move is O's 0.30 Å); Ba9 from a starting structure with bonded anions, 0.10 eV higher (its largest move is O's 0.42 Å and its shortest new contact is Ba–O at 2.98 Å); Ba9 from its first guess, 0.16 eV higher (its largest move is Ba's 0.37 Å); Ba15 from a pushed guess, 0.16 eV higher; Ba6 from a starting structure with bonded anions, 0.16 eV higher; Ba20, 0.17 eV higher; Ba11, 0.18 eV higher; Ba3, 0.19 eV higher; Ba13, 0.23 eV higher; Ba7, 0.25 eV higher; Ba16, 0.26 eV higher; Ba15 from its first guess, 0.27 eV higher; and 23 more.", "The remaining notes are on the crystal's structure and ground state.", "Without a U, the gap in r²SCAN of a compound with moments on an open d shell can be several times too narrow."]}, "run_times": {"this_property": ["Choice of a supercell: 1 s on 16 vCPUs (Intel Xeon).", "The learned potential PET-OMat, relaxations of a supercell with a vacancy (151 atoms, 20 defect positions): 19 min on 16 vCPUs (Intel Xeon).", "r²SCAN relaxation in a fixed cell, 54 runs (6 k-points, spin-polarised): from 5.2 min (151 atoms, 7 steps) to 24 min (151 atoms, 18 steps) on 16 vCPUs, summing to 12 h.", "r²SCAN single point, 67 runs (spin-polarised): from 2.2 min (151 atoms, 6 k-points) to 17 min (151 atoms, 25 k-points) on 16 vCPUs, summing to 5.1 h.", "Together these used 272 vCPU-hours.", "Its runs, timed or not, include those on the perfect crystal, but not any shared ones behind its element's energy."]}}